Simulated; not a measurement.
{"formula": "SrMg2Sn", "space_group": "P4/nmm", "property": "optical response and colour of a metal", "method": {"name": "r²SCAN", "program": "dft", "known_error": "In our tests on 21 metals, its reflectance near 633 nm missed the measured one by 4 percentage points in the median, but by 19 to 28 in copper, TiN and AuAl₂, and in an earlier test by 38 in VN."}, "notes": ["The spectrum is that of independent particles, without local fields or spin–orbit coupling. The free electrons' damping isn't calculated, but taken as 0.1 eV. The transitions between bands are smeared by 0.1 eV, and their lifetimes, which would smooth peaks and dips, are left out.", "A reflectance is a flat surface's at normal incidence, and the colour is that of its mirror reflection in daylight. They and ε are means over polarisations. The film is free-standing and has that mean ε, and the sunlight is AM1.5G. The sphere is far smaller than the wavelength, and a value for a range is a mean over photon energy.", "The lowest plasmon is taken as the first energy at which ε₁ rises through zero with an ε₂ under 2, or under 5 if that zero is sharp. The strongest peak of energy loss can lie far higher. Over 8 eV ε₁ often grazes zero, so the plasmon can be many eV wide, and another zero could have counted. Its energy hasn't been tested against measurement."], "structure": {"origin_choice": 2, "cell": {"a": 4.642, "c": 11.067}, "sites": [["Sr", "2c", 0.25, 0.25, 0.2549], ["Mg", "2a", 0.75, 0.25, 0], ["Mg", "2c", 0.25, 0.25, 0.5657], ["Sn", "2c", 0.25, 0.25, 0.8368]], "relaxed_in": "r²SCAN", "starting_structure": "a calculated one from the Alexandria database"}, "values": {"unscreened_plasma_energy_of_free_electrons_eV": 3.16, "least_unscreened_plasma_energy_over_polarisations_eV": 0.82, "polarisation_of_plasmon_and_onset": "across c", "lowest_plasmon_eV": 11.19, "interband_onset_eV": null, "reflectance_percent": {"450 nm": 55, "550 nm": 58, "633 nm": 50, "650 nm": 48}, "permittivity_at_633_nm": {"ε1": 12, "ε2": 28}, "interband_ε2": {"0.5 eV": 11, "0.75 eV": 10, "1 eV": 9.4, "1.25 eV": 19, "1.5 eV": 15, "2 eV": 30, "3 eV": 11, "5 eV": 4.2}, "colour_CIELAB": {"L*": 80, "a*": -4, "b*": 1, "C*": 4}, "sunlight_absorbed_by_an_opaque_piece_percent": 48, "daylight_through_a_10_nm_film_percent": 17, "width_of_hyperbolic_range_eV": 0.29, "absorption_of_a_small_sphere_in_water_um2_per_um3": {"400 to 700 nm": 13, "700 to 1350 nm": 7.0}, "mean_interband_ε2_from_800_to_2500_nm": 13}, "ground_state": {"method": "r²SCAN", "program": "dft", "energy_above_hull_meV_per_atom": 117, "magnetic_order": "none"}, "notes_on_the_results": {"notes": ["The free electrons' plasma energy is 3.16 eV (3.8 across c and 0.8 along c). The plasmon is given for light polarised across c, where the crystal conducts best. That polarisation's ε₁ first rises through zero at 1.05 eV, but with an ε₂ of 10 that is too damped to count as a plasmon. The lowest zero that is sharp, or has little loss, is the plasmon at 11.19 eV.", "Up to 8 eV, the mean ε₂ of the transitions between bands has local peaks of 12 at 0.6 eV and 31 at 2.1 eV. For light polarised across c, the ε₂ of the transitions between bands is already over 1 at 0.3 eV, the lowest energy that is looked at, so no onset is given. A clear window, in which it stays under 1 just above the plasmon, is looked for only where the plasmon lies under 5 eV.", "At 633 nm, by axis, ε is 10 + 14i across c and 15 + 56i along c. Depending on the polarisation, it reflects 42% across c and 66% along c, a contrast of 24 points.", "Between 0.5 and 5 eV, a small sphere of it in water absorbs with its most prominent peak at 1.47 eV, where its cross-section for each volume is 8.9 μm² per μm³ and ε is 2.0 + 9.7i for the polarisation that absorbs most. By 5 eV that cross-section has risen further, to 124. The sphere's plasmon needs ε₁ near −3.5 and a small ε₂.", "From 0.3 eV, the lowest energy that is looked at, to 0.59 eV the crystal is hyperbolic: ε₁ is negative for one polarisation and positive for another, and in both larger in size than ε₂. The loss matters least at 0.32 eV, where ε is −107 + 53i across c and 23 + 2.7i along c. Its upper end is set by the negative ε₁, and just beyond it ε is −23 + 24i across c."]}, "run_times": {"this_property": ["r²SCAN single point with independent-particle optics (8 atoms, 256 k-points, 128-point k-mesh for the optics, 121 bands, k·p interpolation between the k-points): 2.7 min on 4 vCPUs (Intel Xeon)."]}}